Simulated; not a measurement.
{"material": "amorphous Ni₆₉La₂₅P₆", "nominal_atomic_percent": {"La": 25.0, "Ni": 69.0, "P": 6.0}, "how_its_cells_were_made": "The learned potential PET-MAD-S 1.6 cooled 6 melts of about 100 atoms (starting temperature 1600 to 2000 K) at 17 to 23 K/ps, with its pressure corrected to DFT's, to 45% of their starting temperature, and then to 300 K in a few ps. VASP, in r²SCAN at one k-point, without spin, then relaxed each glass's atoms and volume at 0 K. So fast a quench leaves more disorder than a real glass has, and the composition may really crystallise or unmix.", "cell": "Number 4 of 6. One cell's values scatter about the glass's.", "atoms_in_the_cell": {"La": 26, "Ni": 71, "P": 6}, "structure": {"method": "A learned potential's quench, relaxed in r²SCAN by VASP.", "cubic_cell_side_angstrom": 11.954, "positions_angstrom": {"La": [[11.54, 8.24, 9.91], [10.37, 10.05, 6.85], [10.52, 10.34, 2.73], [9.98, 3.1, 8.55], [6.03, 11.29, 3.28], [1.17, 5.42, 8.23], [8.0, 4.68, 2.0], [6.74, 6.64, 5.19], [4.98, 1.8, 0.37], [1.17, 6.09, 4.59], [6.85, 11.28, 7.48], [0.99, 2.51, 10.98], [7.77, 11.49, 11.68], [4.17, 4.68, 10.02], [2.48, 10.97, 10.27], [1.56, 11.9, 6.07], [10.69, 1.67, 1.54], [5.31, 8.2, 8.85], [10.72, 6.94, 1.53], [3.5, 8.71, 4.72], [9.18, 3.03, 4.86], [5.5, 7.69, 2.08], [3.14, 3.15, 3.79], [4.52, 2.38, 7.22], [8.26, 6.26, 10.45], [1.94, 8.5, 1.14]], "Ni": [[6.65, 8.95, 11.58], [11.14, 6.86, 6.61], [11.32, 4.41, 5.92], [7.94, 9.63, 4.74], [9.95, 10.73, 10.13], [10.54, 5.8, 8.71], [5.65, 9.54, 5.8], [7.92, 7.41, 1.04], [10.86, 8.05, 4.32], [1.36, 3.16, 6.5], [3.4, 1.55, 9.48], [8.68, 0.49, 8.96], [5.04, 1.51, 4.64], [8.39, 0.84, 2.87], [4.32, 11.6, 8.31], [1.06, 11.39, 0.95], [4.35, 8.3, 11.39], [7.34, 6.33, 7.99], [11.51, 1.7, 6.64], [5.49, 4.6, 3.33], [5.31, 10.77, 10.39], [9.2, 5.41, 6.73], [7.89, 9.51, 2.04], [11.38, 4.41, 0.84], [5.23, 5.34, 7.24], [1.36, 5.5, 1.82], [3.48, 9.71, 7.24], [3.55, 5.9, 2.67], [11.35, 9.87, 0.1], [11.25, 4.44, 3.2], [5.87, 6.42, 11.79], [9.05, 7.67, 5.71], [7.26, 1.31, 5.33], [4.21, 11.53, 5.81], [0.18, 2.62, 4.49], [7.44, 2.18, 7.73], [4.77, 10.28, 0.68], [1.24, 1.77, 8.41], [0.88, 0.8, 3.17], [2.44, 7.39, 10.33], [9.37, 7.65, 8.03], [2.43, 1.42, 1.41], [7.52, 8.73, 7.13], [3.35, 6.21, 0.26], [8.66, 7.64, 3.33], [9.34, 0.73, 6.68], [5.83, 1.12, 9.56], [9.88, 1.29, 10.83], [6.63, 2.44, 3.04], [8.29, 9.13, 9.47], [6.78, 4.05, 11.56], [11.09, 0.47, 8.71], [7.92, 2.15, 0.8], [4.23, 5.86, 4.98], [4.99, 4.63, 1.09], [2.76, 3.86, 0.81], [1.14, 8.46, 6.62], [1.21, 5.59, 11.37], [3.08, 4.64, 6.56], [1.65, 10.5, 3.23], [3.37, 6.97, 7.02], [10.76, 0.62, 4.53], [9.96, 5.9, 4.48], [9.13, 9.04, 11.79], [3.32, 0.26, 3.67], [0.94, 3.12, 2.19], [7.74, 2.31, 10.3], [9.49, 3.64, 11.46], [6.27, 3.53, 5.26], [11.79, 11.89, 11.0], [6.64, 4.08, 9.12]], "P": [[11.1, 5.14, 10.73], [0.61, 9.26, 4.65], [8.73, 11.69, 4.77], [3.17, 11.29, 1.69], [2.26, 8.35, 8.42], [7.27, 4.29, 7.05]]}}, "density": {"method": "The volume that VASP's r²SCAN gave after the learned potential's quench.", "known_error": "Against 31 measured amorphous metals it was 3% high on average, and its root-mean-square error in a change was 9%.", "g_per_cm3": 7.74}, "resistivity": {"method": "Calculated by the Kubo–Greenwood formula, in r²SCAN without spin, by our plane-wave PAW DFT code, at 500 eV on a shifted 3×3×3 mesh. The formula's delta function is broadened to a half-width of 0.1 eV at 1/e of its height. The conductivity is averaged over the axes. The structure is VASP's relaxed one, with no thermal motion, so the temperature enters only by the Fermi function. Spin–orbit coupling, localisation beyond the cell, and a real sample's impurities, voids and surfaces are left out.", "known_error": "It narrowly missed our bar on 93 measured amorphous metals with under 40% of Mn, Fe and Co. It was about 10% low on average, and the root-mean-square error of the logarithm was 26% (32% among films), against 53% for one constant. By a split made afterwards, the 71 that are based on transition metals give 21% against 28%, with 83% of clearly different pairs in the right order, where our bar is 85%. All ten that measure over 300 µΩ cm came out at 0.4 to 0.7 of that. Only one of the 93 held nitrogen, and none was a boride or phosphide of an early transition metal.", "at_300_k_microohm_cm": 250.0, "at_other_broadenings_microohm_cm": {"0.05 eV": 258.0, "0.2 eV": 243.0, "0.4 eV": 215.0}, "notes_on_the_results": {"cautions": ["The ten checked alloys that were calculated at over 200 µΩ cm came out at 0.5 to 1.4 of their measured values, and mostly too low."]}}, "density_of_states": {"method": "Our sums over the same levels, in r²SCAN without spin, by our plane-wave PAW DFT code, each broadened by exp(−x²/s²) with s = 0.15 eV, and counting both spins.", "known_error": "It wasn't checked against measurements. A measured Sommerfeld coefficient is larger than the bare one, by the electrons' coupling to vibrations and spins.", "at_the_fermi_level_per_ev_and_atom": 0.64}, "run_times": ["r²SCAN ground state and Kubo–Greenwood sums in our DFT code (103 atoms): 462 s on 16 vCPUs (AMD EPYC)."]}